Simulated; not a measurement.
{"series": "The hops that limit the travel of guests between the sites in zinc-blende ZnTe, at the charge 0", "what_changes": "the guest", "about": "These values are gathered from the members' own records, and the series may have further members that aren't given here. A pair of members is compared in the methods that have both. The methods disagree on it if two put it in opposite orders, each by more than any stated margin, and it's otherwise too close to tell if one is within that margin. Signs are counted likewise. A percentage is null where the mean size is within the margin. Agreement between methods doesn't show that they're right.", "quantities": [{"quantity": "the migration volume, in Å³", "methods_and_checks": ["Plane-wave PAW DFT, from supercells' stresses, with each method on its own lattice. This kind missed its check against measurements. The main methods missed five measured migration volumes, all small, by 93% of their mean size on average. Only one was in a host with a gap, germanium, where r²SCAN has the right sign but over twice the size. No saddle's anisotropy was checked. A migration volume can depend on the supercell's size, mostly in oxides and Ge. In r²SCAN a larger supercell changed 13 of 77 migration volumes by over 10% and 0.5 Å³, with a median of 19% among those. Ten of them were among the 32 in oxides, and two among the five in Ge."], "members": [{"member": "an interstitial Ar", "r²SCAN": 4.7, "HSE06": 5.2, "PBEsol": 3.8}, {"member": "an interstitial C", "note": "The atom that moves most is Te.", "r²SCAN": -4.9, "PBEsol": -4.3}, {"member": "an interstitial He", "r²SCAN": 3.5, "HSE06": 3.6, "PBEsol": 3.3}, {"member": "an interstitial Ni", "r²SCAN": 1.0, "HSE06": 1.5, "PBEsol": -1.6}, {"member": "an interstitial O", "r²SCAN": -0.8, "HSE06": -1.5, "PBEsol": -0.1}, {"member": "an interstitial Pt", "r²SCAN": -2.6, "HSE06": -2.6, "PBEsol": -3.5}, {"member": "an interstitial Si", "r²SCAN": -5.9, "HSE06": -6.8, "PBEsol": -6.3}, {"member": "an interstitial Sn", "r²SCAN": -3.3, "HSE06": -2.9, "PBEsol": -3.0}], "agreement": {"margin": 0.7, "all methods": {"on_each_member's_sign": {"agree": 6, "disagree": 1, "too_close_to_tell": 1}, "on_each_pair's_order": {"agree": 25, "disagree": 1, "too_close_to_tell": 2}}, "PBEsol against r²SCAN": {"on_each_member's_sign": {"agree": 6, "disagree": 1, "too_close_to_tell": 1}, "on_each_pair's_order": {"agree": 25, "disagree": 1, "too_close_to_tell": 2}, "mean_difference": -0.425, "mean_absolute_difference_as_percent_of_the_mean_size": 24.7, "mean_absolute_difference_in_changes_between_members_as_percent_of_their_mean_size": 26.3}, "HSE06 against r²SCAN": {"on_each_member's_sign": {"agree": 7, "disagree": 0}, "on_each_pair's_order": {"agree": 20, "disagree": 0, "too_close_to_tell": 1}, "mean_difference": -0.0143, "mean_absolute_difference_as_percent_of_the_mean_size": 14.2, "mean_absolute_difference_in_changes_between_members_as_percent_of_their_mean_size": 14.3}}}]}